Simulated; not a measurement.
{"material": "ZrO2 with Ge on 6.25% of the cation sites, as a (111) film at -3% biaxial strain", "series": ["Fluorite oxides with 2 Ge on cation sites, in a cell of 32 formula units, as a (111) film at -3% strain: the host changes", "ZrO2 with 2 X on cation sites, in a cell of 32 formula units, as a (111) film at -3% strain: the element X changes", "ZrO2 with 2 Ge on cation sites, in a cell of 32 formula units, as a (111) film: the strain changes"], "method": "Plane-wave PAW DFT in our DFT code, with static nuclei, in a neutral periodic cell of 32 formula units, Zr30Ge2O64. Structures were searched with the learned potential PET-MAD, which also proposed the steps, and relaxed on r²SCAN+rVV10's forces at the k-point (¼, ¼, ¼). Values in r²SCAN, PBEsol and LDA are each relaxed again in that functional, on its own lattice, and HSE06's are single points on the r²SCAN+rVV10 structures. Energies, gaps and charges are taken on four k-points that include Γ, after a search for lower electronic states, which also tries spin in the main method, and in the others if the gap is narrow. A gap is between the last filled and the first empty level there, a defect's included. The smooth cutoff is centred at 570 eV, or 510 eV in HSE06. The film is a bulk cell with no surfaces, whose plane is held at this strain from the same composition's stress-free polar phase (positive is tensile). It can stretch and shear out of that plane. The polar phase's long axis is a, its polar and spacer layers alternate along b, and its polar axis is c. Space groups are those of the pure oxides. Each phase was tested for a plateau by relaxing its atoms further, towards 0.001 eV/Å, and then its cell if they moved, and any fall of over 0.5 meV per formula unit was kept. The cations are in one fixed quasi-random arrangement. Coordinations are Hoppe's effective ones, with their weighted bond lengths. The search for the tetragonal phase leans against forms in which Hf and Zr lose their eighth bond, and of two searches for a sevenfold phase, one that keeps it whole is preferred to one that half collapses. Each rival phase is clamped to the same plane, in the lowest of the orientations that fit it best. The polar phase has the film's named orientation, and is listed again in its own lowest one, which is the fair match for its rivals. Lattices are in the first one's axes. The orientations that are tried follow the pure phase's shape and symmetry, so with dopants or vacancies an untried one can lie lower. The other methods keep the main one's orientations, which needn't be their lowest, as the functionals differ in how far they favour a denser one. A phase that wasn't found may last in an orientation that fits less well. Two cells' levels are lined up by the mean electrostatic potential at their O atoms. There is no vibrational, surface or interface energy.", "known_errors": ["The checks against measurements give mean differences, for r²SCAN+rVV10 unless another method is named. Our marks were set beforehand. A value's is in brackets, and changes between compositions or stresses have to be within 50% of their size, with 80% going the right way.", "The polar phase's lattice constants, against measured ones of HfO2 with Ce, Y or Zr and of ZrO2: 0.6% off on 16 values (mark 1%). This met our marks.", "The HSE06 gap, against a film of Hf0.5Zr0.5O2: 6% too high on 1 value (mark 10%). This met our marks.", "The tetragonal phase's energy over the monoclinic's at 0 K, against the heats of that change in hot HfO2 and ZrO2: 28% too high on 2 values (mark 30%); the change is 98% off. This missed our marks.", "Whether the dopants with which one lab found a high remanent polarisation (Y, La, Sr, Ba, Nd, Sm and Er) favour polar over monoclinic HfO2, at 6.25%, more than those with a low one (Al, Ga, In, Mg, Co and Ni): 42 of 42 pairs go the right way. This met our marks. The order within either group wasn't tested.", "Which way HfO2's phases move with more Y, Sr, Ba, Mg or Ce, against experiment: 5 of 6 go the right way. This met our marks. The wrong one is Mg's.", "Other dopants weren't checked, nor the effects of vacancies or strain.", "VASP's r²SCAN+rVV10 differs by 6% on 23 energies (of 36 meV per formula unit on average).", "In undoped crystals, on 33 energies (of 47 meV per formula unit on average), the differences from the RPA are 6% for r²SCAN+rVV10, 33% for r²SCAN, 13% for PBEsol, 35% for LDA and 50% for HSE06.", "A doped cell's stress-free phases are searched twice, the second time harder. So a lower form may remain.", "Another quasi-random arrangement of the dopants changed 84 energies between phases by 24% on average, and 28 meV per formula unit at most."], "doubts": ["Some of these results are doubtful; see the notes after them."], "energy_over_the_antipolar_phase_meV_per_formula_unit": {"tetragonal (P4₂/nmc)": {"r²SCAN+rVV10": -58.7, "r²SCAN": -63.7, "PBEsol": -55.8, "LDA": -62.0, "HSE06": -70.8, "methods_agree_on_the_sign": "yes"}}, "lowest_of_these": {"r²SCAN+rVV10": "tetragonal", "r²SCAN": "tetragonal", "PBEsol": "tetragonal", "LDA": "tetragonal", "HSE06": "tetragonal"}, "phases": {"polar orthorhombic (Pca2₁)": {"search": "PET-MAD relaxed 1 start, of which 0 kept this phase, and r²SCAN+rVV10 refined 1.", "not_found": "In r²SCAN+rVV10 it relaxed to a structure nearer to the tetragonal phase. It ended 0.20 Å rms from the pure tetragonal phase, with 0 atoms over 0.7 Å from its sites, and 6% of the way to the monoclinic phase. That end lies at -58.7 meV per formula unit from the antipolar phase."}, "monoclinic (P2₁/c)": {"search": "PET-MAD relaxed 2 starts, of which 0 kept this phase, and r²SCAN+rVV10 refined 1.", "not_found": "In r²SCAN+rVV10 it relaxed to a structure nearer to the tetragonal phase. It ended 0.22 Å rms from the pure tetragonal phase, with 0 atoms over 0.7 Å from its sites, and 6% of the way to the monoclinic phase. That end lies at -55.8 meV per formula unit from the antipolar phase."}, "antipolar orthorhombic (Pbca)": {"search": "PET-MAD relaxed 20 starts, of which 20 kept this phase, and r²SCAN+rVV10 refined 2.", "r²SCAN+rVV10": {"a_b_c_A": [5.199, 5.02, 4.975], "angles_deg": [87.9, 88.7, 87.9], "volume_per_cation_site_A3": 32.4, "by_element": {"Ge": {"coordination": 5.8, "bond_A": 1.93, "bader_charge_e": 2.52}, "Zr": {"coordination": 6.7, "bond_A": 2.128, "bader_charge_e": 2.68}, "O": {"coordination": 3.3, "bond_A": 2.109, "bader_charge_e": -1.34}}, "mean_stress_in_the_plane_GPa": -10.0}, "r²SCAN": {"a_b_c_A": [5.213, 5.035, 4.988], "angles_deg": [87.8, 88.7, 87.9]}, "PBEsol": {"a_b_c_A": [5.188, 5.011, 4.966], "angles_deg": [87.9, 88.6, 87.8]}, "LDA": {"a_b_c_A": [5.146, 4.969, 4.929], "angles_deg": [87.9, 88.5, 87.8]}, "gap_eV": {"r²SCAN+rVV10": 3.96, "r²SCAN": 3.95, "PBEsol": 3.38, "LDA": 3.42, "HSE06": 5.09}}, "tetragonal (P4₂/nmc)": {"search": "PET-MAD relaxed 19 starts, of which 19 kept this phase, and r²SCAN+rVV10 refined 3.", "r²SCAN+rVV10": {"a_b_c_A": [5.249, 5.055, 5.063], "angles_deg": [86.5, 87.2, 87.0], "volume_per_cation_site_A3": 33.44, "by_element": {"Ge": {"coordination": 4.0, "bond_A": 1.783, "bader_charge_e": 2.51}, "Zr": {"coordination": 6.5, "bond_A": 2.134, "bader_charge_e": 2.69}, "O": {"coordination": 3.0, "bond_A": 2.097, "bader_charge_e": -1.34}}, "mean_stress_in_the_plane_GPa": -3.4, "rms_shift_from_the_pure_phase_A": 0.2, "share_of_Hf_and_Zr_with_eight_bonds_of_those_that_vacancies_allow": 0.6}, "r²SCAN": {"a_b_c_A": [5.288, 5.07, 5.078], "angles_deg": [86.5, 87.0, 86.8]}, "PBEsol": {"a_b_c_A": [5.239, 5.048, 5.057], "angles_deg": [86.5, 87.0, 86.9]}, "LDA": {"a_b_c_A": [5.16, 5.005, 5.015], "angles_deg": [86.6, 87.4, 87.3]}, "gap_eV": {"r²SCAN+rVV10": 4.65, "r²SCAN": 4.68, "PBEsol": 4.12, "LDA": 4.1, "HSE06": 5.78}}, "best-oriented polar": {"search": "PET-MAD relaxed 5 starts, of which 0 kept this phase, and r²SCAN+rVV10 refined 1.", "not_found": "In r²SCAN+rVV10 it relaxed to a structure nearer to the tetragonal phase. It ended 0.31 Å rms from the pure tetragonal phase, with 0 atoms over 0.7 Å from its sites, and 33% of the way to the monoclinic phase. That end lies at -52.1 meV per formula unit from the antipolar phase."}, "non-polar orthorhombic (Pbcn)": {"not_found": "It wasn't found without stress, so it wasn't tried as a film."}}, "r²SCAN+rVV10_structure_of_the_polar_start's_end": {"cell_A": [[10.489, 0.321, 0.286], [0.215, 10.103, 0.286], [0.215, 0.321, 10.119]], "fractional_positions": {"Ge": "0.9962 0.9915 0.0091; 0.2537 0.5106 0.2716", "Zr": "0.0008 0.0042 0.5025; 0.9910 0.2347 0.2452; 0.9979 0.2410 0.7613; 0.9907 0.4868 0.0094; 0.9924 0.4964 0.5070; 0.9967 0.7488 0.2648; 0.0110 0.7505 0.7693; 0.2592 0.0152 0.2713; 0.2576 0.0056 0.7737; 0.2590 0.2673 0.0356; 0.2520 0.2610 0.5194; 0.2492 0.4978 0.7782; 0.2531 0.7532 0.0159; 0.2389 0.7514 0.5113; 0.4913 0.9961 0.0103; 0.4914 0.9845 0.5115; 0.5093 0.2468 0.2698; 0.4950 0.2471 0.7598; 0.5043 0.5069 0.0042; 0.4980 0.4918 0.5062; 0.4951 0.7428 0.2567; 0.4881 0.7394 0.7462; 0.7455 0.9951 0.2766; 0.7519 0.0101 0.7746; 0.7408 0.2552 0.0110; 0.7550 0.2548 0.5210; 0.7586 0.5059 0.2704; 0.7584 0.5174 0.7692; 0.7549 0.7592 0.0240; 0.7618 0.7626 0.5346", "O": "0.1524 0.1299 0.1448; 0.1035 0.1468 0.3953; 0.1537 0.1289 0.6489; 0.0840 0.0924 0.8925; 0.0976 0.3722 0.1360; 0.1660 0.4097 0.3883; 0.0963 0.3730 0.6317; 0.1464 0.3553 0.8854; 0.1657 0.6329 0.1750; 0.0850 0.6544 0.4235; 0.1524 0.6313 0.6627; 0.1071 0.6158 0.9134; 0.0842 0.8691 0.1057; 0.1428 0.8862 0.3672; 0.0974 0.8706 0.6180; 0.1649 0.8476 0.8571; 0.4046 0.1411 0.1435; 0.3518 0.1181 0.3999; 0.4051 0.1203 0.6462; 0.3400 0.1258 0.9001; 0.3417 0.4036 0.1610; 0.4112 0.3545 0.4104; 0.3451 0.3716 0.6528; 0.3988 0.3737 0.9048; 0.4134 0.6513 0.1126; 0.3410 0.6121 0.3706; 0.3956 0.6269 0.6192; 0.3538 0.6237 0.8782; 0.3381 0.8910 0.1326; 0.3937 0.8635 0.3897; 0.3464 0.8742 0.6361; 0.4066 0.8736 0.8867; 0.6583 0.1300 0.1509; 0.6016 0.1142 0.3983; 0.6532 0.1315 0.6493; 0.5924 0.1384 0.9026; 0.5917 0.3723 0.1301; 0.6575 0.3636 0.3783; 0.5967 0.3707 0.6316; 0.6483 0.3878 0.8826; 0.6573 0.6199 0.1302; 0.5939 0.6087 0.3720; 0.6468 0.6240 0.6297; 0.6060 0.6379 0.8795; 0.5925 0.8826 0.1507; 0.6439 0.8640 0.4012; 0.6031 0.8781 0.6511; 0.6560 0.8932 0.9088; 0.9083 0.0985 0.1197; 0.8511 0.1284 0.3759; 0.9048 0.1303 0.6280; 0.8388 0.1474 0.8704; 0.8454 0.3610 0.1372; 0.9099 0.3763 0.3806; 0.8449 0.3817 0.6346; 0.8981 0.3838 0.8808; 0.9117 0.6110 0.1480; 0.8433 0.6285 0.3940; 0.9035 0.6277 0.6446; 0.8562 0.6384 0.8910; 0.8365 0.8508 0.1681; 0.8960 0.8783 0.4025; 0.8543 0.8751 0.6617; 0.9090 0.8898 0.9101"}}, "notes_on_the_results": {"doubts": ["The cell that is listed as tetragonal is so only on average. It has distorted with the cell's own period, and only 60% of the Hf and Zr that could have eight bonds keep them. An undistorted tetragonal phase would lie higher."]}, "run_times": ["one phase's search with PET-MAD, and its r²SCAN+rVV10 relaxations in our DFT code, 5 runs (96 atoms): 198 to 346 s each on 4 vCPUs (AMD EPYC).", "one phase's search with PET-MAD, and its r²SCAN+rVV10 relaxations in our DFT code, 5 runs (96 atoms): 180 to 361 s each on 8 vCPUs (AMD EPYC).", "tighter r²SCAN+rVV10 relaxations of the phases in our DFT code, 3 runs (96 atoms): 62 to 106 s each on 8 vCPUs (AMD EPYC, Intel Xeon).", "one phase's r²SCAN+rVV10 relaxations in our DFT code as a clamped film, with starts and steps from PET-MAD, 5 runs (96 atoms): 189 to 404 s each on 8 vCPUs (AMD EPYC, Intel Xeon).", "r²SCAN+rVV10 single points in our DFT code, with a search for lower electronic states and Bader charges (96 atoms): 753 s on 8 vCPUs (Intel Xeon).", "the phases, bands and saddle relaxed again in r²SCAN, in our DFT code, with steps from PET-MAD (96 atoms): 228 s on 8 vCPUs (Intel Xeon).", "tighter r²SCAN relaxations of the phases in our DFT code (96 atoms): 169 s on 8 vCPUs (Intel Xeon).", "r²SCAN single points in our DFT code, with a search for lower electronic states (96 atoms): 133 s on 8 vCPUs (Intel Xeon).", "the phases, bands and saddle relaxed again in PBEsol, in our DFT code, with steps from PET-MAD (96 atoms): 313 s on 8 vCPUs (Intel Xeon).", "tighter PBEsol relaxations of the phases in our DFT code (96 atoms): 98 s on 8 vCPUs (AMD EPYC).", "PBEsol single points in our DFT code, with a search for lower electronic states (96 atoms): 45 s on 8 vCPUs (Intel Xeon).", "the phases, bands and saddle relaxed again in LDA, in our DFT code, with steps from PET-MAD (96 atoms): 140 s on 8 vCPUs (AMD EPYC).", "tighter LDA relaxations of the phases in our DFT code (96 atoms): 186 s on 8 vCPUs (Intel Xeon).", "LDA single points in our DFT code, with a search for lower electronic states (96 atoms): 37 s on 8 vCPUs (Intel Xeon).", "HSE06 single points in our DFT code, with a search for lower electronic states (96 atoms): 668 s on 16 vCPUs (Intel Xeon)."]}